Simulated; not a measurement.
{"series": "A molecule breaks one of a surface atom's bonds (the etchant: H₂O; the proton's relay: none; the surface: Si₀.₅Ge₀.₅(100)-(2×1), with one H on each dimer atom; the site: 4; the atom's end groups: (OH); the atom's bonds to the solid: 3; the kind of bond: one to the solid)", "what_changes": "the bond", "about": "These values are gathered from the members' own records, and the series may have further members that aren't given here. A pair of members is compared in the methods that have both. The methods disagree on it if two put it in opposite orders, each by more than any stated margin, and it's otherwise too close to tell if one is within that margin. Signs are counted likewise. A percentage is null where the mean size is within the margin. Agreement between methods doesn't show that they're right.", "quantities": [{"quantity": "the barrier from the lowest earlier minimum on the surface to the saddle, in eV", "methods_and_checks": ["Plane-wave PAW DFT on slabs in VASP 6.6.1, with no zero-point terms. A learned potential proposed the structures, r²SCAN+rVV10 converged them, and any other method is a single point on those. Where 17 saddles from the same search were set against experiments, mostly for small molecules on silicon and metals, r²SCAN+rVV10's energy from the gas was off by 0.38 eV on average (70% of their mean size), and too low in 16. Against seven measured activation energies of eliminations from silanes, halodisilanes and germanes in the gas, r²SCAN+rVV10 with zero-point terms was off by 0.18 eV on average (8%), and missed our mark on the changes between like reactions (0.28 eV off, or about 100% of their mean size). On those molecules ωB97M-V (7%) and CCSD(T) (5%) met our marks. The highest step of one atom's removal didn't predict the measured activation energies of eight whole etches of Si and SiO₂, and missed our mark. Three of those, all by halogens or their atoms, had a stage for which no path to a stable product was found, and the other five were off by 0.8 eV on average (about 80%). These checks, and any counts of repeated searches, are from calculations in our DFT code, another code. The quickest 26 of 28 steps that were searched afresh in both codes had the same sort of outcome, though in one a search found only a part of the path. Their r²SCAN+rVV10 barriers and other energies differed by a mean 0.018 eV (under 2%), and by at most 0.05 eV but for two reaction energies (0.13 and 0.28 eV), whose searches probably found different products. The other 2 weren't compared. RPBE has no dispersion term, so can put a state that dispersion binds, as it does a large adsorbed molecule, far too high. The methods' agreement is therefore also counted without it. A value “on a cluster” is a hybrid's on the slab, corrected to the named method on a cluster that is cut from it, and so isn't independent of that hybrid's."], "members": [{"member": "to *Ge (a back bond)", "note": "Its own record lists a doubt.", "r²SCAN+rVV10": 1.42, "HSE06-D3(BJ)": 1.49, "rev-vdW-DF2": 1.37, "RPBE": 1.54, "ωB97M-V on a cluster": 1.49}, {"member": "to *GeH (a dimer bond)", "note": "Its own record lists a doubt.", "r²SCAN+rVV10": 1.23, "HSE06-D3(BJ)": 1.29, "rev-vdW-DF2": 1.19, "RPBE": 1.42, "ωB97M-V on a cluster": 1.26}], "agreement": {"margin": 0.03, "all methods but RPBE and ωB97M-V on a cluster": {"on_each_member's_sign": {"agree": 2, "disagree": 0}, "on_each_pair's_order": {"agree": 1, "disagree": 0}}, "all methods": {"on_each_member's_sign": {"agree": 2, "disagree": 0}, "on_each_pair's_order": {"agree": 1, "disagree": 0}}, "HSE06-D3(BJ) against r²SCAN+rVV10": {"on_each_member's_sign": {"agree": 2, "disagree": 0}, "on_each_pair's_order": {"agree": 1, "disagree": 0}, "mean_difference": 0.065, "mean_absolute_difference_as_percent_of_the_mean_size": 4.9, "mean_absolute_difference_in_changes_between_members_as_percent_of_their_mean_size": 5.3}, "rev-vdW-DF2 against r²SCAN+rVV10": {"on_each_member's_sign": {"agree": 2, "disagree": 0}, "on_each_pair's_order": {"agree": 1, "disagree": 0}, "mean_difference": -0.045, "mean_absolute_difference_as_percent_of_the_mean_size": 3.4, "mean_absolute_difference_in_changes_between_members_as_percent_of_their_mean_size": 5.3}, "RPBE against r²SCAN+rVV10": {"on_each_member's_sign": {"agree": 2, "disagree": 0}, "on_each_pair's_order": {"agree": 1, "disagree": 0}, "mean_difference": 0.155, "mean_absolute_difference_as_percent_of_the_mean_size": 11.7, "mean_absolute_difference_in_changes_between_members_as_percent_of_their_mean_size": 36.8}, "ωB97M-V on a cluster against r²SCAN+rVV10": {"on_each_member's_sign": {"agree": 2, "disagree": 0}, "on_each_pair's_order": {"agree": 1, "disagree": 0}, "mean_difference": 0.05, "mean_absolute_difference_as_percent_of_the_mean_size": 3.8, "mean_absolute_difference_in_changes_between_members_as_percent_of_their_mean_size": 21.1}}}, {"quantity": "the largest rise on the whole way from the reactants to the products, any desorption included, in eV", "methods_and_checks": ["Plane-wave PAW DFT on slabs in VASP 6.6.1, with no zero-point terms. A learned potential proposed the structures, r²SCAN+rVV10 converged them, and any other method is a single point on those. Where 17 saddles from the same search were set against experiments, mostly for small molecules on silicon and metals, r²SCAN+rVV10's energy from the gas was off by 0.38 eV on average (70% of their mean size), and too low in 16. Against seven measured activation energies of eliminations from silanes, halodisilanes and germanes in the gas, r²SCAN+rVV10 with zero-point terms was off by 0.18 eV on average (8%), and missed our mark on the changes between like reactions (0.28 eV off, or about 100% of their mean size). On those molecules ωB97M-V (7%) and CCSD(T) (5%) met our marks. The highest step of one atom's removal didn't predict the measured activation energies of eight whole etches of Si and SiO₂, and missed our mark. Three of those, all by halogens or their atoms, had a stage for which no path to a stable product was found, and the other five were off by 0.8 eV on average (about 80%). These checks, and any counts of repeated searches, are from calculations in our DFT code, another code. The quickest 26 of 28 steps that were searched afresh in both codes had the same sort of outcome, though in one a search found only a part of the path. Their r²SCAN+rVV10 barriers and other energies differed by a mean 0.018 eV (under 2%), and by at most 0.05 eV but for two reaction energies (0.13 and 0.28 eV), whose searches probably found different products. The other 2 weren't compared. RPBE has no dispersion term, so can put a state that dispersion binds, as it does a large adsorbed molecule, far too high. The methods' agreement is therefore also counted without it. A value “on a cluster” is a hybrid's on the slab, corrected to the named method on a cluster that is cut from it, and so isn't independent of that hybrid's."], "members": [{"member": "to *Ge (a back bond)", "note": "Its own record lists a doubt.", "r²SCAN+rVV10": 1.42, "HSE06-D3(BJ)": 1.49, "rev-vdW-DF2": 1.37, "RPBE": 1.54, "ωB97M-V on a cluster": 1.49}, {"member": "to *GeH (a dimer bond)", "note": "Its own record lists a doubt.", "r²SCAN+rVV10": 1.23, "HSE06-D3(BJ)": 1.29, "rev-vdW-DF2": 1.19, "RPBE": 1.42, "ωB97M-V on a cluster": 1.26}], "agreement": {"margin": 0.03, "all methods but RPBE and ωB97M-V on a cluster": {"on_each_member's_sign": {"agree": 2, "disagree": 0}, "on_each_pair's_order": {"agree": 1, "disagree": 0}}, "all methods": {"on_each_member's_sign": {"agree": 2, "disagree": 0}, "on_each_pair's_order": {"agree": 1, "disagree": 0}}, "HSE06-D3(BJ) against r²SCAN+rVV10": {"on_each_member's_sign": {"agree": 2, "disagree": 0}, "on_each_pair's_order": {"agree": 1, "disagree": 0}, "mean_difference": 0.065, "mean_absolute_difference_as_percent_of_the_mean_size": 4.9, "mean_absolute_difference_in_changes_between_members_as_percent_of_their_mean_size": 5.3}, "rev-vdW-DF2 against r²SCAN+rVV10": {"on_each_member's_sign": {"agree": 2, "disagree": 0}, "on_each_pair's_order": {"agree": 1, "disagree": 0}, "mean_difference": -0.045, "mean_absolute_difference_as_percent_of_the_mean_size": 3.4, "mean_absolute_difference_in_changes_between_members_as_percent_of_their_mean_size": 5.3}, "RPBE against r²SCAN+rVV10": {"on_each_member's_sign": {"agree": 2, "disagree": 0}, "on_each_pair's_order": {"agree": 1, "disagree": 0}, "mean_difference": 0.155, "mean_absolute_difference_as_percent_of_the_mean_size": 11.7, "mean_absolute_difference_in_changes_between_members_as_percent_of_their_mean_size": 36.8}, "ωB97M-V on a cluster against r²SCAN+rVV10": {"on_each_member's_sign": {"agree": 2, "disagree": 0}, "on_each_pair's_order": {"agree": 1, "disagree": 0}, "mean_difference": 0.05, "mean_absolute_difference_as_percent_of_the_mean_size": 3.8, "mean_absolute_difference_in_changes_between_members_as_percent_of_their_mean_size": 21.1}}}, {"quantity": "the saddle's energy from the gas, in eV", "methods_and_checks": ["Plane-wave PAW DFT on slabs in VASP 6.6.1, with no zero-point terms. A learned potential proposed the structures, r²SCAN+rVV10 converged them, and any other method is a single point on those. Where 17 saddles from the same search were set against experiments, mostly for small molecules on silicon and metals, r²SCAN+rVV10's energy from the gas was off by 0.38 eV on average (70% of their mean size), and too low in 16. Against seven measured activation energies of eliminations from silanes, halodisilanes and germanes in the gas, r²SCAN+rVV10 with zero-point terms was off by 0.18 eV on average (8%), and missed our mark on the changes between like reactions (0.28 eV off, or about 100% of their mean size). On those molecules ωB97M-V (7%) and CCSD(T) (5%) met our marks. The highest step of one atom's removal didn't predict the measured activation energies of eight whole etches of Si and SiO₂, and missed our mark. Three of those, all by halogens or their atoms, had a stage for which no path to a stable product was found, and the other five were off by 0.8 eV on average (about 80%). These checks, and any counts of repeated searches, are from calculations in our DFT code, another code. The quickest 26 of 28 steps that were searched afresh in both codes had the same sort of outcome, though in one a search found only a part of the path. Their r²SCAN+rVV10 barriers and other energies differed by a mean 0.018 eV (under 2%), and by at most 0.05 eV but for two reaction energies (0.13 and 0.28 eV), whose searches probably found different products. The other 2 weren't compared. RPBE has no dispersion term, so can put a state that dispersion binds, as it does a large adsorbed molecule, far too high. The methods' agreement is therefore also counted without it. A value “on a cluster” is a hybrid's on the slab, corrected to the named method on a cluster that is cut from it, and so isn't independent of that hybrid's."], "members": [{"member": "to *Ge (a back bond)", "note": "Its own record lists a doubt.", "r²SCAN+rVV10": 0.89, "HSE06-D3(BJ)": 0.99, "rev-vdW-DF2": 0.88, "RPBE": 1.38, "ωB97M-V on a cluster": 1.01}, {"member": "to *GeH (a dimer bond)", "note": "Its own record lists a doubt.", "r²SCAN+rVV10": 0.69, "HSE06-D3(BJ)": 0.79, "rev-vdW-DF2": 0.7, "RPBE": 1.26, "ωB97M-V on a cluster": 0.78}], "agreement": {"margin": 0.03, "all methods but RPBE and ωB97M-V on a cluster": {"on_each_member's_sign": {"agree": 2, "disagree": 0}, "on_each_pair's_order": {"agree": 1, "disagree": 0}}, "all methods": {"on_each_member's_sign": {"agree": 2, "disagree": 0}, "on_each_pair's_order": {"agree": 1, "disagree": 0}}, "HSE06-D3(BJ) against r²SCAN+rVV10": {"on_each_member's_sign": {"agree": 2, "disagree": 0}, "on_each_pair's_order": {"agree": 1, "disagree": 0}, "mean_difference": 0.1, "mean_absolute_difference_as_percent_of_the_mean_size": 12.7, "mean_absolute_difference_in_changes_between_members_as_percent_of_their_mean_size": 0.0}, "rev-vdW-DF2 against r²SCAN+rVV10": {"on_each_member's_sign": {"agree": 2, "disagree": 0}, "on_each_pair's_order": {"agree": 1, "disagree": 0}, "mean_difference": 0.0, "mean_absolute_difference_as_percent_of_the_mean_size": 1.3, "mean_absolute_difference_in_changes_between_members_as_percent_of_their_mean_size": 10.0}, "RPBE against r²SCAN+rVV10": {"on_each_member's_sign": {"agree": 2, "disagree": 0}, "on_each_pair's_order": {"agree": 1, "disagree": 0}, "mean_difference": 0.53, "mean_absolute_difference_as_percent_of_the_mean_size": 67.1, "mean_absolute_difference_in_changes_between_members_as_percent_of_their_mean_size": 40.0}, "ωB97M-V on a cluster against r²SCAN+rVV10": {"on_each_member's_sign": {"agree": 2, "disagree": 0}, "on_each_pair's_order": {"agree": 1, "disagree": 0}, "mean_difference": 0.105, "mean_absolute_difference_as_percent_of_the_mean_size": 13.3, "mean_absolute_difference_in_changes_between_members_as_percent_of_their_mean_size": 15.0}}}, {"quantity": "the adsorption energy, in eV", "methods_and_checks": ["Plane-wave PAW DFT on slabs in VASP 6.6.1, with no zero-point terms. A learned potential proposed the structures, r²SCAN+rVV10 converged them, and any other method is a single point on those. Where 17 saddles from the same search were set against experiments, mostly for small molecules on silicon and metals, r²SCAN+rVV10's energy from the gas was off by 0.38 eV on average (70% of their mean size), and too low in 16. Against seven measured activation energies of eliminations from silanes, halodisilanes and germanes in the gas, r²SCAN+rVV10 with zero-point terms was off by 0.18 eV on average (8%), and missed our mark on the changes between like reactions (0.28 eV off, or about 100% of their mean size). On those molecules ωB97M-V (7%) and CCSD(T) (5%) met our marks. The highest step of one atom's removal didn't predict the measured activation energies of eight whole etches of Si and SiO₂, and missed our mark. Three of those, all by halogens or their atoms, had a stage for which no path to a stable product was found, and the other five were off by 0.8 eV on average (about 80%). These checks, and any counts of repeated searches, are from calculations in our DFT code, another code. The quickest 26 of 28 steps that were searched afresh in both codes had the same sort of outcome, though in one a search found only a part of the path. Their r²SCAN+rVV10 barriers and other energies differed by a mean 0.018 eV (under 2%), and by at most 0.05 eV but for two reaction energies (0.13 and 0.28 eV), whose searches probably found different products. The other 2 weren't compared. RPBE has no dispersion term, so can put a state that dispersion binds, as it does a large adsorbed molecule, far too high. The methods' agreement is therefore also counted without it. A value “on a cluster” is a hybrid's on the slab, corrected to the named method on a cluster that is cut from it, and so isn't independent of that hybrid's."], "members": [{"member": "to *Ge (a back bond)", "note": "Its own record lists a doubt.", "r²SCAN+rVV10": -0.54, "HSE06-D3(BJ)": -0.5, "rev-vdW-DF2": -0.49, "RPBE": -0.16, "ωB97M-V on a cluster": -0.48}, {"member": "to *GeH (a dimer bond)", "note": "Its own record lists a doubt.", "r²SCAN+rVV10": -0.53, "HSE06-D3(BJ)": -0.5, "rev-vdW-DF2": -0.49, "RPBE": -0.16, "ωB97M-V on a cluster": -0.48}], "agreement": {"margin": 0.03, "all methods but RPBE and ωB97M-V on a cluster": {"on_each_member's_sign": {"agree": 2, "disagree": 0}, "on_each_pair's_order": {"agree": 0, "disagree": 0, "too_close_to_tell": 1}}, "all methods": {"on_each_member's_sign": {"agree": 2, "disagree": 0}, "on_each_pair's_order": {"agree": 0, "disagree": 0, "too_close_to_tell": 1}}, "HSE06-D3(BJ) against r²SCAN+rVV10": {"on_each_member's_sign": {"agree": 2, "disagree": 0}, "on_each_pair's_order": {"agree": 0, "disagree": 0, "too_close_to_tell": 1}, "mean_difference": 0.035, "mean_absolute_difference_as_percent_of_the_mean_size": 6.5, "mean_absolute_difference_in_changes_between_members_as_percent_of_their_mean_size": null}, "rev-vdW-DF2 against r²SCAN+rVV10": {"on_each_member's_sign": {"agree": 2, "disagree": 0}, "on_each_pair's_order": {"agree": 0, "disagree": 0, "too_close_to_tell": 1}, "mean_difference": 0.045, "mean_absolute_difference_as_percent_of_the_mean_size": 8.4, "mean_absolute_difference_in_changes_between_members_as_percent_of_their_mean_size": null}, "RPBE against r²SCAN+rVV10": {"on_each_member's_sign": {"agree": 2, "disagree": 0}, "on_each_pair's_order": {"agree": 0, "disagree": 0, "too_close_to_tell": 1}, "mean_difference": 0.375, "mean_absolute_difference_as_percent_of_the_mean_size": 70.1, "mean_absolute_difference_in_changes_between_members_as_percent_of_their_mean_size": null}, "ωB97M-V on a cluster against r²SCAN+rVV10": {"on_each_member's_sign": {"agree": 2, "disagree": 0}, "on_each_pair's_order": {"agree": 0, "disagree": 0, "too_close_to_tell": 1}, "mean_difference": 0.055, "mean_absolute_difference_as_percent_of_the_mean_size": 10.3, "mean_absolute_difference_in_changes_between_members_as_percent_of_their_mean_size": null}}}, {"quantity": "the reaction energy, in eV", "methods_and_checks": ["Plane-wave PAW DFT on slabs in VASP 6.6.1, with no zero-point terms. A learned potential proposed the structures, r²SCAN+rVV10 converged them, and any other method is a single point on those. Where 17 saddles from the same search were set against experiments, mostly for small molecules on silicon and metals, r²SCAN+rVV10's energy from the gas was off by 0.38 eV on average (70% of their mean size), and too low in 16. Against seven measured activation energies of eliminations from silanes, halodisilanes and germanes in the gas, r²SCAN+rVV10 with zero-point terms was off by 0.18 eV on average (8%), and missed our mark on the changes between like reactions (0.28 eV off, or about 100% of their mean size). On those molecules ωB97M-V (7%) and CCSD(T) (5%) met our marks. The highest step of one atom's removal didn't predict the measured activation energies of eight whole etches of Si and SiO₂, and missed our mark. Three of those, all by halogens or their atoms, had a stage for which no path to a stable product was found, and the other five were off by 0.8 eV on average (about 80%). These checks, and any counts of repeated searches, are from calculations in our DFT code, another code. The quickest 26 of 28 steps that were searched afresh in both codes had the same sort of outcome, though in one a search found only a part of the path. Their r²SCAN+rVV10 barriers and other energies differed by a mean 0.018 eV (under 2%), and by at most 0.05 eV but for two reaction energies (0.13 and 0.28 eV), whose searches probably found different products. The other 2 weren't compared. RPBE has no dispersion term, so can put a state that dispersion binds, as it does a large adsorbed molecule, far too high. The methods' agreement is therefore also counted without it. A value “on a cluster” is a hybrid's on the slab, corrected to the named method on a cluster that is cut from it, and so isn't independent of that hybrid's."], "members": [{"member": "to *Ge (a back bond)", "note": "Its own record lists a doubt. It's to the lowest product found. The path's own is -0.38 eV in r²SCAN+rVV10.", "r²SCAN+rVV10": -0.44, "HSE06-D3(BJ)": -0.25, "rev-vdW-DF2": -0.34, "RPBE": 0.1}, {"member": "to *GeH (a dimer bond)", "note": "Its own record lists a doubt. It's to the lowest product found. The path's own is -1.00 eV in r²SCAN+rVV10.", "r²SCAN+rVV10": -1.06, "HSE06-D3(BJ)": -0.92, "rev-vdW-DF2": -0.9, "RPBE": -0.36}], "agreement": {"margin": 0.03, "all methods but RPBE": {"on_each_member's_sign": {"agree": 2, "disagree": 0}, "on_each_pair's_order": {"agree": 1, "disagree": 0}}, "all methods": {"on_each_member's_sign": {"agree": 1, "disagree": 1}, "on_each_pair's_order": {"agree": 1, "disagree": 0}}, "HSE06-D3(BJ) against r²SCAN+rVV10": {"on_each_member's_sign": {"agree": 2, "disagree": 0}, "on_each_pair's_order": {"agree": 1, "disagree": 0}, "mean_difference": 0.165, "mean_absolute_difference_as_percent_of_the_mean_size": 22.0, "mean_absolute_difference_in_changes_between_members_as_percent_of_their_mean_size": 8.1}, "rev-vdW-DF2 against r²SCAN+rVV10": {"on_each_member's_sign": {"agree": 2, "disagree": 0}, "on_each_pair's_order": {"agree": 1, "disagree": 0}, "mean_difference": 0.13, "mean_absolute_difference_as_percent_of_the_mean_size": 17.3, "mean_absolute_difference_in_changes_between_members_as_percent_of_their_mean_size": 9.7}, "RPBE against r²SCAN+rVV10": {"on_each_member's_sign": {"agree": 1, "disagree": 1}, "on_each_pair's_order": {"agree": 1, "disagree": 0}, "mean_difference": 0.62, "mean_absolute_difference_as_percent_of_the_mean_size": 82.7, "mean_absolute_difference_in_changes_between_members_as_percent_of_their_mean_size": 25.8}}}]}